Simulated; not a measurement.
{"formula": "Pd3Pt3Au2", "space_group": "C2/m", "property": "orbital make-up of the electronic states", "method": {"name": "r²SCAN, with Löwdin's projections of the states", "program": "our DFT code", "known_error": "In our tests on 61 crystals, our DFT code and VASP agreed within 0.05 eV on a centre and 1 point on a share nine times in ten, but another choice of orbitals often changes a share by 10 to 60% of itself, and typically moves a centre by 0.1 eV, or by 0.3 for an early metal's d and 0.7 for a metal's p."}, "notes": ["Our DFT code projects the states on free atoms' orbitals, made orthogonal by Löwdin's method, and our own script averages over energy, so counts and shares are approximate.", "A shell's centre is the mean energy of the middle 80% of its filled states, over all its element's atoms, and its marks are the means around their 10% and 90% points. Its count includes its share of the bonds, so a formally empty shell has one too.", "Energies are from the Fermi level, and states are counted down to −12 eV. A shell may have gaps between its marks, so its centre is a mean and needn't be a level. Weight in a distant band can pull a mark far out, and the centre too.", "Densities of states are of both spins, and are converged to about 5%, except beside narrow peaks and in dips. Those at the Fermi level are averaged over about 0.1 eV, so beside a steep edge they take in its tail.", "The rest of the states lies in shells that aren't named, such as most elements' outer s, or in no orbital, as between the atoms. Most metals' empty p shells aren't projected on, so their neighbours' counts and shares take in part of that weight.", "These states are calculated without spin–orbit coupling, which would split Au 5d and Pt 5d."], "caution": "The crystal's structure or ground state is in some doubt; see the notes after the results.", "values": {"filled_shells": {"Pd 4d": {"electrons_per_atom": 9.3, "centre_eV": -2.41, "lower_mark_eV": -5.0, "upper_mark_eV": -0.5}, "Pt 5d": {"electrons_per_atom": 9.0, "centre_eV": -2.93, "lower_mark_eV": -5.5, "upper_mark_eV": -0.5}, "Au 5d": {"electrons_per_atom": 9.7, "centre_eV": -4.17, "lower_mark_eV": -6.0, "upper_mark_eV": -1.4}}, "states_at_the_fermi_level_per_eV_per_atom": 1.29, "mean_states_per_eV_per_atom_in_ranges_from_the_fermi_level": {"−1.5 to 0 eV": 1.57, "−0.3 to 0 eV": 1.63, "0 to 0.3 eV": 0.9, "0 to 1.5 eV": 0.42}, "shares_at_the_fermi_level_percent": {"Pt 5d": 47, "Pd 4d": 40, "Au 5d": 6, "the rest": 6}, "states_at_the_fermi_level_per_eV_per_atom_of_its_element": {"Pd 4d": 1.39, "Pt 5d": 1.64, "Au 5d": 0.33}}, "structure": {"cell": {"a": 5.651, "b": 11.249, "c": 4.837, "beta": 125.35}, "sites": [["Pd", "2a", 0, 0, 0], ["Pd", "4h", 0, 0.1251, 0.5], ["Pt", "2b", 0, 0.5, 0], ["Pt", "4h", 0, 0.3814, 0.5], ["Au", "4g", 0, 0.2504, 0]], "relaxed_in": "r²SCAN", "starting_structure": "a calculated one from the Alexandria database"}, "ground_state": {"method": "r²SCAN", "program": "our DFT code", "energy_above_hull_meV_per_atom": 57, "magnetic_order": "ferromagnetic", "kind_of_order_is_decided_in_this_method": false}, "notes_on_the_results": {"notes": ["Within 1.5 eV of the Fermi level the density of states, per eV and atom and averaged over about 0.1 eV, is highest (1.87) at −0.35 eV. Within 1.5 eV of the Fermi level it is lowest (0.25) at the upper end of that range.", "The remaining notes are on the crystal's structure and ground state.", "The magnetic order is undecided, since the lowest states are too close to rank with confidence. DFT often gives a metal weak moments that the real one lacks, so this one's may not be real.", "The moments vanish in a run with spin–orbit coupling, so the magnetic order that is given may exist only without it."]}, "run_times": {"this_property": ["Our DFT code, r²SCAN single point with density of states (8 atoms, 9×9×9 k-mesh, 16×16×16 k-mesh for the density of states, spin-polarised): 2.5 min on 16 vCPUs (AMD EPYC)."]}}